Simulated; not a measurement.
{"series": "decomposition of an adsorbed fragment, as the crystal changes (reaction: SiHCl₂* → SiHCl* + Cl*; face: (001)-2×1; cover of the other sites: none; site: neighbouring atoms of two dimers in one row; other atom's group: H)", "what_changes": "the crystal", "about": "These values are gathered from the members' own records, and the series may have further members that aren't given here. A pair of members is compared in the methods that have both. The methods disagree on it if two put it in opposite orders, each by more than any stated margin, and it's otherwise too close to tell if one is within that margin. Signs are counted likewise. A percentage is null where the mean size is within the margin. Agreement between methods doesn't show that they're right.", "quantities": [{"quantity": "the barrier from the lowest earlier minimum on the surface to the saddle, in eV", "methods_and_checks": ["Plane-wave PAW DFT on slabs in the DFT code, with no zero-point terms. A learned potential proposed the structures, r²SCAN+rVV10 converged them, and any other method is a single point on those. This sort of step missed our check against measurements. Against a barrier that we estimated from the measured lifetime of SiH₃ on Si(001) and an assumed prefactor, with zero-point terms added and the lowest of our mechanisms, r²SCAN+rVV10 was 0.34 eV too low (36% of its size). On the same structures the error was 0.34 eV (37%) in HSE06-D3(BJ), 0.53 eV (56%) in rev-vdW-DF2, 0.40 eV (43%) in RPBE. RPBE has no dispersion term, so can put a state that dispersion binds, as it does a large adsorbed molecule, far too high. The methods' agreement is therefore also counted without it."], "members": [{"member": "Ge, at neighbouring atoms of two dimers in one row (Ge–SiHCl₂ and Ge–H)", "note": "Its own record lists a doubt.", "r²SCAN+rVV10": 0.92, "HSE06-D3(BJ)": 0.93, "rev-vdW-DF2": 0.81, "RPBE": 0.88}, {"member": "Si, at neighbouring atoms of two dimers in one row (Si–SiHCl₂ and Si–H)", "note": "Its own record lists a doubt. Its path was built on a form of the surface that lies above the prepared one, by 0.18 eV in r²SCAN+rVV10.", "r²SCAN+rVV10": 1.02, "HSE06-D3(BJ)": 1.05, "rev-vdW-DF2": 0.77, "RPBE": 0.84}], "agreement": {"margin": 0.03, "all methods but RPBE": {"on_each_member's_sign": {"agree": 2, "disagree": 0}, "on_each_pair's_order": {"agree": 0, "disagree": 1}}, "all methods": {"on_each_member's_sign": {"agree": 2, "disagree": 0}, "on_each_pair's_order": {"agree": 0, "disagree": 1}}, "HSE06-D3(BJ) against r²SCAN+rVV10": {"on_each_member's_sign": {"agree": 2, "disagree": 0}, "on_each_pair's_order": {"agree": 1, "disagree": 0}, "mean_difference": 0.02, "mean_absolute_difference_as_percent_of_the_mean_size": 2.1, "mean_absolute_difference_in_changes_between_members_as_percent_of_their_mean_size": 20.0}, "rev-vdW-DF2 against r²SCAN+rVV10": {"on_each_member's_sign": {"agree": 2, "disagree": 0}, "on_each_pair's_order": {"agree": 0, "disagree": 1}, "mean_difference": -0.18, "mean_absolute_difference_as_percent_of_the_mean_size": 18.6, "mean_absolute_difference_in_changes_between_members_as_percent_of_their_mean_size": 140.0}, "RPBE against r²SCAN+rVV10": {"on_each_member's_sign": {"agree": 2, "disagree": 0}, "on_each_pair's_order": {"agree": 0, "disagree": 1}, "mean_difference": -0.11, "mean_absolute_difference_as_percent_of_the_mean_size": 11.3, "mean_absolute_difference_in_changes_between_members_as_percent_of_their_mean_size": 140.0}}}, {"quantity": "the largest rise on the whole way from the reactants to the products, any desorption included, in eV", "methods_and_checks": ["Plane-wave PAW DFT on slabs in the DFT code, with no zero-point terms. A learned potential proposed the structures, r²SCAN+rVV10 converged them, and any other method is a single point on those. This sort of step missed our check against measurements. Against a barrier that we estimated from the measured lifetime of SiH₃ on Si(001) and an assumed prefactor, with zero-point terms added and the lowest of our mechanisms, r²SCAN+rVV10 was 0.34 eV too low (36% of its size). On the same structures the error was 0.34 eV (37%) in HSE06-D3(BJ), 0.53 eV (56%) in rev-vdW-DF2, 0.40 eV (43%) in RPBE. RPBE has no dispersion term, so can put a state that dispersion binds, as it does a large adsorbed molecule, far too high. The methods' agreement is therefore also counted without it."], "members": [{"member": "Ge, at neighbouring atoms of two dimers in one row (Ge–SiHCl₂ and Ge–H)", "note": "Its own record lists a doubt.", "r²SCAN+rVV10": 0.92, "HSE06-D3(BJ)": 0.93, "rev-vdW-DF2": 0.81, "RPBE": 0.88}, {"member": "Si, at neighbouring atoms of two dimers in one row (Si–SiHCl₂ and Si–H)", "note": "Its own record lists a doubt. Its path was built on a form of the surface that lies above the prepared one, by 0.18 eV in r²SCAN+rVV10.", "r²SCAN+rVV10": 1.02, "HSE06-D3(BJ)": 1.05, "rev-vdW-DF2": 0.77, "RPBE": 0.84}], "agreement": {"margin": 0.03, "all methods but RPBE": {"on_each_member's_sign": {"agree": 2, "disagree": 0}, "on_each_pair's_order": {"agree": 0, "disagree": 1}}, "all methods": {"on_each_member's_sign": {"agree": 2, "disagree": 0}, "on_each_pair's_order": {"agree": 0, "disagree": 1}}, "HSE06-D3(BJ) against r²SCAN+rVV10": {"on_each_member's_sign": {"agree": 2, "disagree": 0}, "on_each_pair's_order": {"agree": 1, "disagree": 0}, "mean_difference": 0.02, "mean_absolute_difference_as_percent_of_the_mean_size": 2.1, "mean_absolute_difference_in_changes_between_members_as_percent_of_their_mean_size": 20.0}, "rev-vdW-DF2 against r²SCAN+rVV10": {"on_each_member's_sign": {"agree": 2, "disagree": 0}, "on_each_pair's_order": {"agree": 0, "disagree": 1}, "mean_difference": -0.18, "mean_absolute_difference_as_percent_of_the_mean_size": 18.6, "mean_absolute_difference_in_changes_between_members_as_percent_of_their_mean_size": 140.0}, "RPBE against r²SCAN+rVV10": {"on_each_member's_sign": {"agree": 2, "disagree": 0}, "on_each_pair's_order": {"agree": 0, "disagree": 1}, "mean_difference": -0.11, "mean_absolute_difference_as_percent_of_the_mean_size": 11.3, "mean_absolute_difference_in_changes_between_members_as_percent_of_their_mean_size": 140.0}}}, {"quantity": "the reaction energy, in eV", "methods_and_checks": ["Plane-wave PAW DFT on slabs in the DFT code, with no zero-point terms. A learned potential proposed the structures, r²SCAN+rVV10 converged them, and any other method is a single point on those. This sort of step missed our check against measurements. Against a barrier that we estimated from the measured lifetime of SiH₃ on Si(001) and an assumed prefactor, with zero-point terms added and the lowest of our mechanisms, r²SCAN+rVV10 was 0.34 eV too low (36% of its size). On the same structures the error was 0.34 eV (37%) in HSE06-D3(BJ), 0.53 eV (56%) in rev-vdW-DF2, 0.40 eV (43%) in RPBE. RPBE has no dispersion term, so can put a state that dispersion binds, as it does a large adsorbed molecule, far too high. The methods' agreement is therefore also counted without it."], "members": [{"member": "Ge, at neighbouring atoms of two dimers in one row (Ge–SiHCl₂ and Ge–H)", "note": "Its own record lists a doubt.", "r²SCAN+rVV10": 0.11, "HSE06-D3(BJ)": 0.19, "rev-vdW-DF2": 0.43, "RPBE": 0.44}, {"member": "Si, at neighbouring atoms of two dimers in one row (Si–SiHCl₂ and Si–H)", "note": "Its own record lists a doubt. Its path was built on a form of the surface that lies above the prepared one, by 0.18 eV in r²SCAN+rVV10.", "r²SCAN+rVV10": -0.81, "HSE06-D3(BJ)": -0.75, "rev-vdW-DF2": -0.7, "RPBE": -0.78}], "agreement": {"margin": 0.03, "all methods but RPBE": {"on_each_member's_sign": {"agree": 2, "disagree": 0}, "on_each_pair's_order": {"agree": 1, "disagree": 0}}, "all methods": {"on_each_member's_sign": {"agree": 2, "disagree": 0}, "on_each_pair's_order": {"agree": 1, "disagree": 0}}, "HSE06-D3(BJ) against r²SCAN+rVV10": {"on_each_member's_sign": {"agree": 2, "disagree": 0}, "on_each_pair's_order": {"agree": 1, "disagree": 0}, "mean_difference": 0.07, "mean_absolute_difference_as_percent_of_the_mean_size": 15.2, "mean_absolute_difference_in_changes_between_members_as_percent_of_their_mean_size": 2.2}, "rev-vdW-DF2 against r²SCAN+rVV10": {"on_each_member's_sign": {"agree": 2, "disagree": 0}, "on_each_pair's_order": {"agree": 1, "disagree": 0}, "mean_difference": 0.215, "mean_absolute_difference_as_percent_of_the_mean_size": 46.7, "mean_absolute_difference_in_changes_between_members_as_percent_of_their_mean_size": 22.8}, "RPBE against r²SCAN+rVV10": {"on_each_member's_sign": {"agree": 2, "disagree": 0}, "on_each_pair's_order": {"agree": 1, "disagree": 0}, "mean_difference": 0.18, "mean_absolute_difference_as_percent_of_the_mean_size": 39.1, "mean_absolute_difference_in_changes_between_members_as_percent_of_their_mean_size": 32.6}}}]}